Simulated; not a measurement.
{"formula": "Ni(H2PO4)2·2H2O", "space_group": "P2_1/c", "property": "phonon spectrum", "method": {"name": "harmonic phonons by finite displacements in r²SCAN+U+rVV10", "program": "The DFT code for the forces and phonopy 4.13 for the interpolation, with our own scripts for the force constants and sums", "known_error": "In our tests of r²SCAN on magnetic insulators, mostly with a U, the highest optical frequency at Γ, without any longitudinal shift, was typically 1% from the measured one and at worst 35% (17 crystals), and the entropy, which lacks the spins' part, up to 22% too low (4)."}, "notes": ["The force constants are from frozen waves at 8 distinct wavevectors, on a superlattice that is at least 10 Å across.", "The LO–TO splitting is from Born charges and ε∞ found by perturbation theory with PBEsol+U, on the crystal as relaxed in PBEsol+U, with a U of 6.2 eV on Ni, so the longitudinal modes and the highest frequency are less sure than the rest.", "The optical frequencies at Γ are without the shift of the longitudinal modes.", "The sums over the modes are given whether or not the crystal survives to each temperature, and leave out anharmonicity, thermal expansion and the spins' part.", "An instability between the calculated wavevectors could be missed, as could a weak one to a uniform strain.", "The Debye temperature is that of a Debye spectrum with the same mean frequency, and can lie far from the usual one, which rests on the sound waves.", "The dispersion's lines are in the reciprocal axes of the conventional cell, and run from Γ up to the wave that doubles the primitive cell. A point with * is interpolated, which is least sure for the lowest branches, and can make a real mode imaginary. At ζ = 0 the longitudinal modes have their shift for that direction. Only the lowest and the highest modes are listed, and … stands for the rest.", "Wavevectors q are in the reciprocal axes of the conventional cell.", "The remaining notes are on the crystal's structure and ground state.", "In our tests on oxides of divalent Mn or Ni, the gap in r²SCAN with a U was mostly too narrow, by up to 1.8 eV.", "r²SCAN+U+rVV10 can choose the wrong magnetic order, or give one to a crystal that really has none."], "caution": "Some of these results are doubtful; see the notes after them.", "structure": {"cell": {"a": 5.211, "b": 9.792, "c": 8.569, "beta": 124.29}, "sites": [["Ni", "2a", 0, 0, 0], ["H", "4e", 0.1199, 0.2209, 0.5095], ["H", "4e", 0.4126, 0.5755, 0.3393], ["H", "4e", 0.4244, 0.0487, 0.7323], ["H", "4e", 0.4641, 0.611, 0.1017], ["P", "4e", 0.0986, 0.7156, 0.8387], ["O", "4e", 0.0127, 0.1678, 0.8578], ["O", "4e", 0.1325, 0.6306, 0.3631], ["O", "4e", 0.1393, 0.1651, 0.6154], ["O", "4e", 0.4167, 0.6431, 0.9777], ["O", "4e", 0.462, 0.0363, 0.2047]], "relaxed_in": "r²SCAN+U+rVV10 (U = 2.4 eV on Ni)", "starting_structure": "a calculated one from the Materials Project"}, "values": {"has_imaginary_modes": false, "highest_frequency_cm-1": 3418, "optical_frequencies_at_gamma_cm-1": [77, 87, 89, 91, 92, 102, 103, 107, 114, 123, 137, 146, 153, 156, 168, 172, 174, 184, 196, 209, 209, 213, 227, 251, 262, 266, 266, 270, 273, 280, 295, 308, 316, 317, 321, 347, 362, 372, 376, 378, 388, 411, 413, 413, 429, 442, 464, 488, 489, 497, 499, 505, 519, 521, 522, 560, 560, 574, 577, 600, 621, 621, 628, 710, 719, 729, 742, 888, 890, 891, 891, 911, 923, 933, 937, 942, 957, 961, 965, 970, 976, 981, 984, 989, 996, 997, 1003, 1036, 1053, 1067, 1103, 1108, 1110, 1122, 1127, 1201, 1204, 1206, 1211, 1234, 1240, 1292, 1339, 1670, 1674, 1675, 1676, 2769, 2772, 2830, 2848, 3035, 3036, 3065, 3078, 3154, 3159, 3167, 3206, 3361, 3367, 3379, 3385], "highest_longitudinal_frequency_at_gamma_cm-1": 3418, "frequencies_at_zone_boundary_cm-1": {"q = (0, 1/2, 0)": [52, 52, 64, 64, 85, 85, 94, 94, 100, 100, 111, 111, 121, 121, 135, 135, 156, 156, 180, 180, 189, 189, 207, 207, 235, 235, 258, 258, 265, 265, 281, 281, 288, 288, 305, 305, 319, 319, 360, 360, 371, 371, 400, 400, 404, 404, 414, 414, 457, 457, 489, 489, 497, 497, 519, 519, 523, 523, 562, 562, 577, 577, 611, 611, 625, 625, 715, 715, 738, 738, 888, 888, 896, 896, 924, 924, 930, 930, 954, 954, 964, 964, 968, 968, 987, 987, 992, 992, 1000, 1000, 1043, 1043, 1103, 1103, 1118, 1118, 1124, 1124, 1204, 1204, 1207, 1207, 1237, 1237, 1334, 1334, 1671, 1671, 1678, 1678, 2770, 2770, 2856, 2856, 3036, 3036, 3071, 3071, 3157, 3157, 3207, 3207, 3374, 3374, 3381, 3381], "q = (0, 0, 1/2)": [59, 59, 75, 75, 87, 87, 98, 98, 115, 115, 126, 126, 131, 131, 135, 135, 148, 148, 169, 169, 180, 180, 218, 218, 228, 228, 255, 255, 262, 262, 286, 286, 298, 298, 303, 303, 310, 310, 360, 360, 375, 375, 380, 380, 400, 400, 432, 432, 442, 442, 491, 491, 500, 500, 526, 526, 543, 543, 556, 556, 559, 559, 615, 615, 627, 627, 718, 718, 730, 730, 887, 887, 896, 896, 916, 916, 930, 930, 960, 960, 963, 963, 970, 970, 979, 979, 995, 995, 996, 996, 1072, 1072, 1088, 1088, 1106, 1106, 1147, 1147, 1209, 1209, 1210, 1210, 1264, 1264, 1294, 1294, 1670, 1670, 1677, 1677, 2809, 2809, 2827, 2827, 3049, 3049, 3088, 3088, 3159, 3159, 3199, 3199, 3365, 3365, 3391, 3391], "q = (0, 1/2, 1/2)": [65, 65, 68, 68, 83, 83, 100, 100, 104, 104, 123, 123, 129, 129, 138, 138, 156, 156, 180, 180, 189, 189, 207, 207, 232, 232, 241, 241, 269, 269, 284, 284, 296, 296, 301, 301, 315, 315, 362, 362, 376, 376, 377, 377, 400, 400, 437, 437, 437, 437, 489, 489, 500, 500, 526, 526, 545, 545, 554, 554, 561, 561, 616, 616, 626, 626, 719, 719, 729, 729, 888, 888, 894, 894, 917, 917, 932, 932, 959, 959, 965, 965, 971, 971, 974, 974, 995, 995, 997, 997, 1067, 1067, 1088, 1088, 1114, 1114, 1139, 1139, 1209, 1209, 1210, 1210, 1274, 1274, 1288, 1288, 1671, 1671, 1677, 1677, 2813, 2813, 2820, 2820, 3054, 3054, 3072, 3072, 3169, 3169, 3197, 3197, 3373, 3373, 3383, 3383], "q = (1/2, 0, 0)": [66, 77, 81, 86, 94, 101, 109, 113, 115, 118, 127, 132, 132, 139, 140, 154, 160, 166, 173, 174, 180, 187, 189, 219, 224, 225, 242, 252, 268, 271, 278, 283, 290, 298, 303, 310, 339, 345, 350, 360, 365, 374, 380, 391, 404, 411, 413, 427, 431, 459, 472, 481, 503, 508, 516, 518, 521, 533, 554, 565, 566, 567, 597, 611, 624, 637, 724, 725, 730, 743, 887, 888, 889, 894, 913, 916, 931, 935, 937, 938, 947, 968, 969, 980, 987, 993, 993, 1006, 1008, 1016, 1061, 1070, 1070, 1072, 1110, 1111, 1122, 1136, 1199, 1207, 1211, 1220, 1246, 1250, 1292, 1310, 1673, 1678, 1678, 1688, 2771, 2778, 2835, 2840, 3033, 3038, 3065, 3103, 3152, 3181, 3197, 3199, 3363, 3369, 3370, 3393], "q = (1/2, 1/2, 0)": [76, 76, 85, 85, 90, 90, 109, 109, 125, 125, 131, 131, 135, 135, 147, 147, 163, 163, 174, 174, 175, 175, 198, 198, 242, 242, 249, 249, 264, 264, 270, 270, 295, 295, 313, 313, 341, 341, 354, 354, 368, 368, 396, 396, 399, 399, 415, 415, 450, 450, 477, 477, 505, 505, 517, 517, 528, 528, 556, 556, 570, 570, 604, 604, 631, 631, 726, 726, 735, 735, 888, 888, 891, 891, 916, 916, 928, 928, 942, 942, 956, 956, 972, 972, 991, 991, 1004, 1004, 1011, 1011, 1056, 1056, 1074, 1074, 1117, 1117, 1126, 1126, 1202, 1202, 1217, 1217, 1248, 1248, 1301, 1301, 1675, 1675, 1683, 1683, 2774, 2774, 2838, 2838, 3034, 3034, 3083, 3083, 3164, 3164, 3201, 3201, 3366, 3366, 3382, 3382], "q = (1/2, 0, 1/2)": [77, 77, 91, 91, 95, 95, 108, 108, 116, 116, 128, 128, 140, 140, 141, 141, 168, 168, 170, 170, 182, 182, 221, 221, 232, 232, 243, 243, 256, 256, 283, 283, 298, 298, 308, 308, 312, 312, 355, 355, 367, 367, 392, 392, 403, 403, 429, 429, 435, 435, 496, 496, 505, 505, 525, 525, 533, 533, 552, 552, 561, 561, 612, 612, 626, 626, 724, 724, 738, 738, 887, 887, 894, 894, 913, 913, 935, 935, 940, 940, 963, 963, 975, 975, 987, 987, 1003, 1003, 1016, 1016, 1054, 1054, 1070, 1070, 1113, 1113, 1119, 1119, 1200, 1200, 1216, 1216, 1272, 1272, 1285, 1285, 1673, 1673, 1688, 1688, 2805, 2805, 2815, 2815, 3048, 3048, 3066, 3066, 3167, 3167, 3194, 3194, 3364, 3364, 3382, 3382], "q = (1/2, 1/2, 1/2)": [79, 79, 88, 88, 92, 92, 114, 114, 115, 115, 123, 123, 135, 135, 150, 150, 158, 158, 178, 178, 201, 201, 203, 203, 225, 225, 243, 243, 276, 276, 280, 280, 292, 292, 307, 307, 308, 308, 356, 356, 370, 370, 388, 388, 402, 402, 430, 430, 436, 436, 497, 497, 503, 503, 523, 523, 532, 532, 552, 552, 563, 563, 613, 613, 626, 626, 724, 724, 739, 739, 889, 889, 892, 892, 912, 912, 934, 934, 952, 952, 955, 955, 970, 970, 987, 987, 1007, 1007, 1014, 1014, 1056, 1056, 1067, 1067, 1112, 1112, 1122, 1122, 1200, 1200, 1216, 1216, 1274, 1274, 1283, 1283, 1673, 1673, 1688, 1688, 2806, 2806, 2814, 2814, 3053, 3053, 3059, 3059, 3167, 3167, 3195, 3195, 3367, 3367, 3379, 3379]}, "dispersion_cm-1": {"(ζ, 0, 0)": {"ζ = 0": [0, 0, 0, 77, 87, 89, 91, 93, 102, 103, 107, 114, 123, 137, 146, 153, 161, "…", 3238, 3361, 3367, 3385, 3416], "ζ = 1/4*": [48, 61, 74, 86, 88, 92, 95, 98, 106, 113, 116, 118, 126, 131, 144, "…", 3222, 3365, 3366, 3378, 3404], "ζ = 1/2": [66, 77, 81, 86, 94, 101, 109, 113, 115, 118, 127, 132, 132, 139, 140, "…", 3199, 3363, 3369, 3370, 3393]}, "(0, ζ, 0)": {"ζ = 0": [0, 0, 0, 77, 87, 89, 91, 92, 102, 103, 107, 114, 123, 137, 146, 155, 156, "…", 3218, 3367, 3379, 3385, 3387], "ζ = 1/4*": [28, 34, 54, 69, 82, 83, 92, 96, 102, 102, 108, 112, 121, 134, 140, "…", 3214, 3369, 3378, 3382, 3385], "ζ = 1/2": [52, 52, 64, 64, 85, 85, 94, 94, 100, 100, 111, 111, 121, 121, 135, 135, 156, 156, 180, 180, 189, 189, 207, 207, 235, 235, 258, 258, 265, 265, "…", 3071, 3071, 3157, 3157, 3207, 3207, 3374, 3374, 3381, 3381]}, "(0, 0, ζ)": {"ζ = 0": [0, 0, 0, 77, 87, 89, 91, 95, 102, 103, 107, 114, 123, 137, 146, 153, 157, "…", 3237, 3361, 3367, 3385, 3404], "ζ = 1/4*": [34, 43, 69, 79, 80, 87, 91, 100, 104, 109, 114, 117, 122, 131, 139, "…", 3225, 3362, 3367, 3386, 3399], "ζ = 1/2": [59, 59, 75, 75, 87, 87, 98, 98, 115, 115, 126, 126, 131, 131, 135, 135, 148, 148, 169, 169, 180, 180, 218, 218, 228, 228, 255, 255, 262, 262, "…", 3088, 3088, 3159, 3159, 3199, 3199, 3365, 3365, 3391, 3391]}}, "density_of_states": {"bin_width_cm-1": 200, "percent_of_modes": [18, 18, 14, 6, 14, 8, 6, 0, 3, 0, 0, 0, 0, 1, 2, 6, 4, 0]}, "mean_frequency_cm-1": 934, "mean_frequency_by_element_cm-1": {"Ni": 211, "H": 1642, "P": 635, "O": 499}, "debye_temperature_of_the_mean_frequency_K": 1792, "widest_gap_cm-1": 1078, "branch_groups": [{"branches": 50, "range_cm-1": [0, 464], "kinetic_energy_percent": {"O": 75, "Ni": 12}}, {"branches": 12, "range_cm-1": [472, 582], "kinetic_energy_percent": {"O": 71, "P": 19}}, {"branches": 4, "range_cm-1": [597, 637], "kinetic_energy_percent": {"H": 81, "O": 16}}, {"branches": 4, "range_cm-1": [710, 743], "kinetic_energy_percent": {"H": 91}}, {"branches": 4, "range_cm-1": [886, 898], "kinetic_energy_percent": {"O": 74, "H": 18}}, {"branches": 16, "range_cm-1": [911, 1021], "kinetic_energy_percent": {"H": 67, "O": 22, "P": 11}}, {"branches": 8, "range_cm-1": [1036, 1187], "kinetic_energy_percent": {"O": 55, "P": 31, "H": 14}}, {"branches": 4, "range_cm-1": [1198, 1221], "kinetic_energy_percent": {"H": 85}}, {"branches": 4, "range_cm-1": [1234, 1339], "kinetic_energy_percent": {"H": 75, "O": 16}}, {"branches": 4, "range_cm-1": [1670, 1691], "kinetic_energy_percent": {"H": 93}}, {"branches": 4, "range_cm-1": [2769, 2870], "kinetic_energy_percent": {"H": 93}}, {"branches": 8, "range_cm-1": [3032, 3240], "kinetic_energy_percent": {"H": 93}}, {"branches": 4, "range_cm-1": [3361, 3418], "kinetic_energy_percent": {"H": 95}}], "zero_point_energy_meV_per_atom": 173.7, "vibrational_free_energy_meV_per_atom": {"50 K": 174, "100 K": 173, "200 K": 167, "298 K": 157, "600 K": 102, "1000 K": -12}, "vibrational_entropy_J_per_K_mol_atoms": {"50 K": 0.9, "100 K": 3.1, "200 K": 7.8, "298 K": 12.0, "600 K": 22.4, "1000 K": 32.2}, "isochoric_heat_capacity_J_per_K_mol_atoms": {"50 K": 1.9, "100 K": 4.7, "200 K": 9.0, "298 K": 12.1, "600 K": 17.6, "1000 K": 20.7}, "isochoric_specific_heat_at_298_K_J_per_g_K": 0.881, "mean_on_site_force_constant_N_per_m": {"Ni": 197, "H": 224, "P": 1053, "O": 446}, "rms_displacement_along_one_axis_at_298_K_Å": {"Ni": 0.086, "H": 0.159, "P": 0.09, "O": 0.119}, "rms_displacement_along_one_axis_at_0_K_Å": {"Ni": 0.042, "H": 0.13, "P": 0.045, "O": 0.065}, "rms_displacement_by_axis_at_298_K_Å": {"Ni": {"a": 0.088, "b": 0.081, "c": 0.082}, "H": {"a": 0.159, "b": 0.16, "c": 0.15}, "P": {"a": 0.091, "b": 0.085, "c": 0.077}, "O": {"a": 0.116, "b": 0.117, "c": 0.107}}}, "ground_state": {"method": "r²SCAN+U+rVV10", "program": "dft", "energy_above_hull_meV_per_atom": 0, "magnetic_order": "antiferromagnetic"}, "notes_on_the_results": {"notes": ["The zone's boundary is listed only where a wave doubles the cell. The softest mode there has 62% of its kinetic energy on O, 21% on P and 15% on Ni, and moves the atoms mostly along a. O moves furthest.", "The displacements are rough, since they rest on long waves that slide layers, chains or molecules past one another.", "The forces are those of its calculated antiferromagnetic order at 0 K."]}, "run_times": {"this_property": ["r²SCAN+U+rVV10 single point, 296 runs (spin-polarised): from 14 s (42 atoms, 32 k-points) to 61 s (84 atoms, 16 k-points) on 16 vCPUs (AMD EPYC), summing to 2.8 h.", "PBEsol+U single point (42 atoms, 36 k-points, spin-polarised): 12 s on 16 vCPUs (AMD EPYC).", "PBEsol+U relaxation, 2 runs (42 atoms, spin-polarised): 28 s (108 k-points, 2 steps) and 34 s (36 k-points, 12 steps) on 16 vCPUs (AMD EPYC).", "PBEsol+U single point with band energies, 2 runs (42 atoms, 108 k-points, spin-polarised): 32 s (bands at 36 k-points) and 41 s (bands at 108 k-points) on 16 vCPUs (AMD EPYC).", "PBEsol+U DFPT permittivity and Born charges with their ground state (42 atoms, 36 k-points, further k-points of its own for the field's response, spin-polarised): 59 s on 16 vCPUs (AMD EPYC).", "phonopy, phonon spectrum and thermal properties from given force constants (42 atoms): 17 s on 4 vCPUs (AMD EPYC).", "phonopy, phonon density of states from given force constants (42 atoms): 7 s on 4 vCPUs (AMD EPYC).", "phonopy, phonon dispersion from given force constants (42 atoms): 2 s on 4 vCPUs (AMD EPYC).", "Together these used 46 vCPU-hours."]}}